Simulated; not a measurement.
{"formula": "Ru2Sn3", "space_group": "Pcca", "property": "electric field gradients and quadrupole couplings", "method": {"name": "r²SCAN", "program": "dft", "known_error": "In our tests on 74 crystals, 83 quadrupole couplings of various elements lay typically 10% from the measured ones, and within 25% four times in five, though small ones can be far off."}, "notes": ["The gradients are for atoms at rest. Vzz is the tensor's principal value of largest size. A coupling is the size of eQVzz/h, for the isotope's tabulated quadrupole moment Q (Stone, IAEA, INDC(NDS)-0833, 2021). A site's number counts its element's sites in the structure's order.", "Spin–orbit coupling is left out, which can move the gradients at and beside Sn. In our tests it moved some heavy elements' by next to nothing, and Bi's in Bi₂Se₃ by over half."], "caution": "Some of these results are doubtful; see the notes after them.", "structure": {"cell": {"a": 6.187, "b": 6.203, "c": 9.974}, "sites": [["Ru", "4d", 0.25, 0, 0.0631], ["Ru", "4e", 0.25, 0.5, 0.1888], ["Sn", "4c", 0, 0.1552, 0.25], ["Sn", "8f", 0.0838, 0.3023, 0.9175]], "relaxed_in": "r²SCAN", "starting_structure": "a guess, made by putting other elements into another crystal's structure, and relaxing or resizing it with learned potentials"}, "values": {"sites": {"Ru1": {"Vzz_1e21_V_per_m2": -6.09, "asymmetry": 0.75, "Vzz_axis": "along c", "isotope": "101Ru", "quadrupole_coupling_size_MHz": 67.7, "highest_NQR_line_MHz": 18.7}, "Ru2": {"Vzz_1e21_V_per_m2": 1.88, "asymmetry": 0.01, "Vzz_axis": "at 47° to its shortest bond (to Sn)", "isotope": "101Ru", "quadrupole_coupling_size_MHz": 20.9, "highest_NQR_line_MHz": 6.28}, "Sn1": {"Vzz_1e21_V_per_m2": 32.7, "asymmetry": 0.73}, "Sn2": {"Vzz_1e21_V_per_m2": -24.1, "asymmetry": 0.83}}}, "ground_state": {"method": "r²SCAN", "program": "dft", "energy_above_hull_meV_per_atom": 0, "magnetic_order": "none"}, "notes_on_the_results": {"notes": ["By Löwdin's projections, Ru1's d orbitals hold 7.65 electrons, and dxy + dx²−y² − (dxz + dyz)/2 − dz² is −0.13, with z along the axis of Vzz; Ru2's d orbitals hold 7.62 electrons, and dxy + dx²−y² − (dxz + dyz)/2 − dz² is +0.04, with z along the axis of Vzz. These counts move charge from anions to cations, so they compare only between sites with like neighbours, and to about 0.03 electron. A positive imbalance makes Vzz more positive, but uneven p orbitals, which aren't counted, often outweigh it.", "At Sn1 and Sn2, a coarser mesh of k-points may change the gradient by up to a quarter, or by 0.04 × 10²¹ V/m² where it is small.", "Where the asymmetry is near 1, Vzz's sign and axis say little.", "The remaining notes are on the crystal's structure and ground state.", "The ground state's bands, in r²SCAN, touch or overlap only slightly, and that functional can close a real gap.", "Spin–orbit coupling takes the ground state's density of states at the Fermi level from 0.04 to 0.00 per eV per atom."]}, "run_times": {"this_property": ["r²SCAN single point with electric field gradients, 2 runs (20 atoms): 21 s (240 k-points) and 38 s (480 k-points) on 16 vCPUs (Intel Xeon).", "r²SCAN single point (20 atoms, 240 k-points): 51 s on 16 vCPUs (Intel Xeon).", "Together these used 29 vCPU-minutes."]}}